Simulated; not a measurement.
{"formula": "CaIrO3", "space_group": "Cmcm", "property": "altermagnetism and spin splitting", "method": {"name": "r²SCAN", "program": "dft", "known_error": "Its classing of a given order agreed with a second analysis for all 137 antiferromagnets in our tests, so it is as sure as the calculated order and structure."}, "notes": ["These values belong to the calculated collinear order, which may well not be the real one, and another order would have others.", "The values leave out spin–orbit coupling.", "The remaining notes are on the crystal's structure and ground state.", "Without a U, r²SCAN can turn an insulating oxide or halide with moments into a metal.", "The magnetic orders were compared without spin–orbit coupling, which is strong on Ir, and can change which is lowest.", "r²SCAN can give a metal moments that are too large, or that the real one lacks, and can choose the wrong order."], "caution": "The crystal's structure or ground state is in some doubt; see the notes after the results.", "structure": {"cell": {"a": 3.17, "b": 9.777, "c": 7.288}, "sites": [["Ca", "4c", 0, 0.2483, 0.25], ["Ir", "4a", 0, 0, 0], ["O", "4c", 0, 0.9217, 0.25], ["O", "8f", 0, 0.3745, 0.5506]], "relaxed_in": "r²SCAN", "starting_structure": "a measured one from the Crystallography Open Database"}, "values": {"is_altermagnet": false, "largest_spin_moment_within_a_sphere_μB": 0.41, "best_other_order_less_best_altermagnet_meV_per_magnetic_atom": -25}, "ground_state": {"method": "r²SCAN", "program": "dft", "energy_above_hull_meV_per_atom": 0, "magnetic_order": "antiferromagnetic", "kind_of_order_is_decided_in_this_method": false}, "notes_on_the_results": {"notes": ["In the calculated order, spins are parallel out to 3.17 Å, and opposed in half of the Ir–Ir pairs at 3.64 Å and in half at 4.83 Å. The real crystal's pattern can be another.", "It isn't an altermagnet, since a translation takes one spin's atoms to the other's, which makes the two spins' bands the same at every k-point. Of the orders that were searched, the best altermagnet lies 25 meV per Ir higher. That compares the best order of each sort on the structure and k-points of the search's rougher runs, and so leaves out what each gains by relaxing.", "The remaining notes are on the crystal's structure and ground state.", "Learned potentials relaxed some other structures of this formula and put them higher, and DFT didn't calculate them, so one may still be lower.", "The magnetic order is undecided, since the lowest states are too close to rank with confidence.", "Spin–orbit coupling takes the ground state's density of states at the Fermi level from 0.24 to 0.34 per eV per atom."]}}